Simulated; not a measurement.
{"formula": "Nb2MoO6", "space_group": "P2/c", "property": "band gap and magnetic moments under pressure", "method": {"name": "r²SCAN+U (U = 2.7 eV on Mo), from cells of slightly less and more volume with the shape and atoms relaxed, at 0 K", "program": "dft", "known_error": "In our tests of r²SCAN on nine mostly stiff crystals without moments, the gap's dE/d ln V was on average 1.0 eV from the measured one and its dE/dP 7 meV per GPa, though a soft crystal's error per GPa can be many times that, and those tests say nothing of a magnet's slopes."}, "notes": ["The remaining notes are on the crystal's structure and ground state.", "The gap in r²SCAN+U may be too narrow, but a U on Mo or W can also open a gap in a crystal that is really a metal.", "r²SCAN+U can choose the wrong magnetic order, or give one to a crystal that really has none."], "caution": "Some of these results are doubtful; see the notes after them.", "values": {"gap_slope_with_pressure_meV_per_GPa": -5.0, "gap_slope_with_log_volume_eV": 0.9, "least_direct_gap_slope_with_log_volume_eV": 1.84, "log_moment_slope_with_log_volume": 0.18, "hydrostatic_bulk_modulus_GPa": 178}, "structure": {"cell": {"a": 4.603, "b": 9.051, "c": 5.152, "beta": 90.23}, "sites": [["Nb", "2e", 0, 0.0673, 0.25], ["Nb", "2e", 0, 0.4071, 0.25], ["Mo", "2f", 0.5, 0.7454, 0.25], ["O", "4g", 0.229, 0.2511, 0.4075], ["O", "4g", 0.2323, 0.4279, 0.9251], ["O", "4g", 0.2465, 0.0845, 0.9141]], "relaxed_in": "r²SCAN+U (U = 2.7 eV on Mo)", "starting_structure": "a calculated one from the Alexandria database"}, "ground_state": {"method": "r²SCAN+U", "program": "dft", "energy_above_hull_meV_per_atom": 71, "band_gap_eV": 0.46, "magnetic_order": "antiferromagnetic", "kind_of_order_is_decided_in_this_method": false}, "notes_on_the_results": {"notes": ["With 2% less and more volume (steps of 0.02 in ln V), and the shape and atoms relaxed, in the same magnetic order, the pressure changes by +3.71 and −3.40 GPa, which is a bulk modulus of 178 GPa. Each 1% of volume changes a by 0.64%, b by 0.17% and c by 0.19%, and the angles too.", "The r²SCAN+U gap changes by −19 meV when squeezed and by +17 meV when stretched, so dE/d ln V is 0.90 eV and dE/dP is −5.0 meV per GPa.", "The least direct gap changes by −38 meV when squeezed and by +35 meV when stretched, so its dE/d ln V is 1.84 eV and its dE/dP is −10.4 meV per GPa.", "The integral of the spin density's size, which is 0.45 μB per atom, changes by −0.36% when squeezed and by +0.37% when stretched, so d ln m/d ln V is 0.18.", "A slope of under 1 eV in the volume is within the method's error, so even its sign is unsure.", "The remaining notes are on the crystal's structure and ground state.", "The crystal's relaxation began in space group P-31m with 9 atoms in the primitive cell, and didn't keep that symmetry.", "The lowest calculated mixture of competing phases rests on the fitted energy of Mo, with which that metal's compounds are usually off by 0.1 eV for each of its atoms, and seldom by over 0.3. Alloys and other metal-rich compounds of Mo are left out in r²SCAN+U, and one of them might lower the mixture.", "The magnetic order is undecided, since the lowest states are too close to rank with confidence.", "Against the structure on which the magnetic orders were first compared, the lowest one's relaxation strains the crystal by up to 1.0% and shifts atoms by up to 0.14 Å."]}, "run_times": {"this_property": ["r²SCAN+U relaxation in a fixed cell, 7 runs (36 atoms, 80 k-points, spin-polarised): from 46 s (2 steps) to 4.2 min (8 steps) on 16 vCPUs, summing to 13 min.", "r²SCAN+U single point with band energies, 3 runs (36 atoms, 80 k-points, bands at 51 k-points, spin-polarised): 47 to 59 s each on 16 vCPUs (AMD EPYC), summing to 2.6 min.", "Together these used 4.2 vCPU-hours."]}}